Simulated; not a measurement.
{"formula": "CeTa2VO8", "space_group": "C2/m", "property": "magnetic ordering temperature, exchange couplings and magnons", "method": {"name": "r²SCAN+U (U = 1 eV on Ce and 1 eV on V) fit to collinear orders' energies, with a classical Monte Carlo", "program": "The DFT code and UppASD 6.0.2", "known_error": "On oxides and fluorides with a U it was mostly too low, and came within a quarter of the measured ordering temperature for 7 of 9 in our first test but only 1 of 11 in a second, where it gave 0.1 to 2 times the measured one, and it was far too high for a ferromagnetic iodide."}, "notes": ["These values belong to the calculated collinear order, which may well not be the real one, and another order would have others.", "The couplings are from the energies of collinear orders, with the relaxed crystal held. 10 runs were made, in cells of up to 24 atoms. The k-meshes have 126 to 128 points.", "The Curie–Weiss temperature is much rougher than an ordering temperature, and can have the wrong sign where couplings compete.", "With the same couplings, quantum spins S would have mean-field and Curie–Weiss temperatures (S + 1)/S times as large as these classical ones.", "With a U the couplings and magnons may still be too strong. Classical spins order too low, which can hide that in the temperature.", "The remaining notes are on the crystal's structure and ground state.", "In our tests on oxides, the gap in r²SCAN with a U missed measured ones by 0.5 eV on average, and was about as often too wide as too narrow.", "r²SCAN+U can choose the wrong magnetic order, or give one to a crystal that really has none."], "caution": "The crystal's structure or ground state is in some doubt; see the notes after the results.", "values": {"curie_temperature_K": null}, "structure": {"cell": {"a": 7.128, "b": 6.671, "c": 6.456, "beta": 91.4}, "sites": [["Ce", "2a", 0, 0, 0], ["Ta", "4i", 0.4772, 0, 0.7375], ["V", "2c", 0, 0, 0.5], ["O", "4i", 0.3124, 0, 0.5007], ["O", "4i", 0.3291, 0, 0.9855], ["O", "8j", 0.0094, 0.2106, 0.7176]], "relaxed_in": "r²SCAN+U (U = 1 eV on Ce and 1 eV on V)", "starting_structure": "a calculated one from the Alexandria database"}, "ground_state": {"method": "r²SCAN+U", "program": "dft", "energy_above_hull_meV_per_atom": 145, "magnetic_order": "ferromagnetic", "kind_of_order_is_decided_in_this_method": false}, "notes_on_the_results": {"notes": ["Because of the f moments of Ce, none of the figures below is given as a value.", "They are fitted to E = −Σ J e·e over pairs of unit vectors, so a positive J favours parallel spins. There are 5 couplings, out to 9.3 Å, which take in those of longer bonds. The fit has no separate term for 2 bonds within that reach, the shortest at 7.13 Å, so their couplings are either missing or taken in by others. They have as many terms as there are energies, so nothing tests the fit. The spins are V 3.0 μB, by the orders' net moments. In this method it is a metal, whose couplings can reach much further than these cells show, so the fit is rougher than an insulator's. Spin–orbit coupling is left out, and the functional describes the f moments of Ce badly, so what follows may be far from the truth.", "The chief couplings in meV, each with the first atom's number of such neighbours: V–V +0.37 (4 at 4.88 Å), +2.29 (2 at 6.46 Å), −0.12 (2 at 6.67 Å), +0.02 (4 at 8.02 Å), +0.04 (4 at 9.28 Å).", "All of one atom's couplings add up to: V +6.08 meV.", "In the model this order is stable against every small turn, so no spiral, canting or other order lies lower.", "In a classical Monte Carlo (UppASD) it orders at 13 K, against 24 K in mean field. The Curie–Weiss temperature is +24 K.", "Magnons, by UppASD's linear spin-wave theory without anisotropy: their band is 8.3 meV wide, and the stiffness D of ħω = Dq² is 13 meV Å², the geometric mean of three principal values that run from 4.7 to 67. That is an exchange stiffness A of 0.10 pJ/m. The higher magnons would be broadened by the electrons' spin flips.", "The remaining notes are on the crystal's structure and ground state.", "The magnetic order is undecided, since the lowest states are too close to rank with confidence."]}, "run_times": {"this_property": ["r²SCAN+U single point, 10 runs (24 atoms, spin-polarised): from 62 s to 9.5 min (both of those: 128 k-points) on 16 vCPUs, summing to 32 min.", "UppASD, classical Heisenberg Monte Carlo temperature scan with the model's ground state and spin waves (1 spin and 8 couplings per cell, supercells of some thousands of spins): 30 s on 16 vCPUs (AMD EPYC).", "Together these used 8.6 vCPU-hours."]}}